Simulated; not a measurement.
{"formula": "C13H18N2O5", "space_group": "P2_1", "property": "effective masses", "method": {"name": "r²SCAN+rVV10 without spin–orbit coupling or phonons, as the bare bands' conductivity masses, averaged over each edge's carriers at 300 K", "program": "The DFT code and BoltzTraP2 26.3.1"}, "notes": ["A carrier's mass is the harmonic mean over directions.", "The distance to the next band is the least at one k-point, among the states within 0.1 eV of the edge.", "A density-of-states mass gives the effective density of states at 300 K, and can lie under the conductivity mass where a band isn't parabolic.", "Values are capped at 50 mₑ. A heavier mass is only rough, and the interpolation's noise can make it far too light.", "Coordinates of k are in the reciprocal axes of the conventional cell.", "The remaining notes are on the crystal's structure and ground state.", "In a crystal of molecules, the gap in r²SCAN+rVV10 was typically 35 to 45% narrower than by G₀W₀ in our tests."], "caution": "Some of these results are doubtful; see the notes after them.", "structure": {"cell": {"a": 6.783, "b": 10.332, "c": 9.457, "beta": 105.36}, "sites": [["C", "2a", -0.0128, 0, 0.4674], ["C", "2a", 0.0794, 0.4894, 0.1621], ["C", "2a", 0.1155, 0.8804, 0.508], ["C", "2a", 0.1612, 0.5792, 0.9405], ["C", "2a", 0.2722, 0.3604, 0.0368], ["C", "2a", 0.3076, 0.7446, 0.3974], ["C", "2a", 0.341, 0.9114, 0.574], ["C", "2a", 0.3568, 0.2317, 0.8438], ["C", "2a", 0.3492, 0.8956, 0.1941], ["C", "2a", 0.3917, 0.3442, 0.9269], ["C", "2a", 0.3998, 0.7825, 0.2754], ["C", "2a", 0.4447, 0.7857, 0.5473], ["C", "2a", 0.4562, 0.9274, 0.0925], ["H", "2a", 0.0048, 0.616, 0.913], ["H", "2a", 0.0204, 0.0641, 0.5639], ["H", "2a", 0.0358, 0.0514, 0.3803], ["H", "2a", 0.0711, 0.9431, 0.8652], ["H", "2a", 0.0616, 0.5926, 0.1787], ["H", "2a", 0.0587, 0.8219, 0.5861], ["H", "2a", 0.172, 0.4461, 0.2631], ["H", "2a", 0.1963, 0.545, 0.8412], ["H", "2a", 0.2632, 0.6596, 0.9862], ["H", "2a", 0.2427, 0.1629, 0.8578], ["H", "2a", 0.2297, 0.9575, 0.2123], ["H", "2a", 0.3018, 0.5445, 0.6094], ["H", "2a", 0.2913, 0.6391, 0.3965], ["H", "2a", 0.3862, 0.9884, 0.5081], ["H", "2a", 0.397, 0.3007, 0.456], ["H", "2a", 0.4212, 1.0159, 0.0294], ["H", "2a", 0.4226, 0.0397, 0.7255], ["H", "2a", 0.4669, 0.2156, 0.2545], ["O", "2a", 0.1127, 0.805, 0.3799], ["O", "2a", 0.222, 0.4659, 0.5782], ["O", "2a", 0.2568, 0.2667, 0.1163], ["O", "2a", 0.3878, 0.9463, 0.7221], ["O", "2a", 0.4337, 0.6908, 0.6535], ["N", "2a", 0.1811, 0.4738, 0.0458], ["N", "2a", 0.4572, 0.2012, 0.7458]], "relaxed_in": "r²SCAN+rVV10", "starting_structure": "a measured one from the Crystallography Open Database"}, "values": {"electron_mass_mₑ": 11, "electron_masses_by_direction_mₑ": {"along b": 6.3, "at 4° from c": 9.7, "at 4° from the normal to the bc plane": "over 50"}, "electron_density_of_states_mass_mₑ": 9.1, "effective_density_of_conduction_states_at_300_K_per_cm3": 6.9e+20, "conduction_bottom_at": "zone-boundary point k = (0.5, 0, 0)", "distance_to_the_next_conduction_band_eV": 0.0, "hole_mass_mₑ": "over 50", "hole_masses_by_direction_mₑ": {"at 2° from [10−1]": 28, "along b": "over 50", "at 18° from [101]": "over 50"}, "hole_density_of_states_mass_mₑ": 20, "effective_density_of_valence_states_at_300_K_per_cm3": 2.3e+21, "valence_top_at": "Γ", "distance_to_the_next_valence_band_eV": 0.0}, "ground_state": {"method": "r²SCAN+rVV10", "program": "dft", "energy_above_hull_meV_per_atom": 205, "magnetic_order": "none"}, "notes_on_the_results": {"notes": ["Electrons, whose edge lies at the zone-boundary point k = (0.5, 0, 0): 6.30 mₑ along b, 9.65 at 4° from c and 160 at 4° from the normal to the bc plane, with a harmonic mean of 11.2. Their density-of-states mass, with all bands and valleys, is 9.13 mₑ. At the edge's own wavevector, the next band lies 0.19 eV higher. Among the states within 0.1 eV of the edge, that vertical distance falls to zero.", "Holes, whose edge lies at Γ: 27.8 mₑ at 2° from [10−1], 57 along b and 200 at 18° from [101], with a harmonic mean of 51. Their density-of-states mass, with all bands and valleys, is 20.4 mₑ. At the edge's own wavevector, the next band lies 0.05 eV lower. Among the states within 0.1 eV of the edge, that vertical distance falls to zero.", "A check of the slopes at some points suggests that the interpolation makes the holes about 13% too heavy.", "The remaining notes are on the crystal's structure and ground state.", "Its volume ends 5% smaller than in the measured structure from which it began. The calculation leaves out thermal and zero-point expansion."], "on_the_method": {"known_error": "We have no test on crystals of molecules or on bands as narrow as its electrons' and holes', whose masses depend strongly on the functional, and whose real carriers often hop as small polarons."}}, "run_times": {"this_property": ["r²SCAN+rVV10 single point with band energies, 6 runs (76 atoms, 20 k-points): from 22 s (bands at 1 k-point) to 5.6 min (bands at 320 k-points) on 16 vCPUs (Intel Xeon), summing to 15 min.", "BoltzTraP2, band interpolation and Boltzmann transport (76 atoms, 12 bands, 227 irreducible k-points): 4 s on 4 vCPUs (Intel Xeon).", "Together these used 4.0 vCPU-hours."]}}